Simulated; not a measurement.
{"material": "Al0.67Sc0.33N with Hf on 18.8% of the cation sites and compensating vacancies on 6.25% of the cation sites, stress-free", "series": ["Wurtzites with 9 Hf on cation sites and 3 cation vacancies, in a cell of 48 formula units, stress-free: the host changes", "Al0.67Sc0.33N with 3n Hf on cation sites and n cation vacancies, in a cell of 48 formula units, stress-free: the number n changes", "Al0.67Sc0.33N with 9 X on cation sites and 3 cation vacancies, in a cell of 48 formula units, stress-free: the element X changes"], "method": "Plane-wave PAW DFT in our DFT code, with static nuclei, in a neutral periodic cell of 48 formula units, Al20Sc16Hf9N48. Structures were searched with the learned potential PET-MAD, which also proposed the steps, and relaxed on r²SCAN+rVV10's forces at the k-point (¼, ¼, ¼). Values in r²SCAN, PBEsol and LDA are each relaxed again in that functional, on its own lattice, and HSE06's are single points on the r²SCAN+rVV10 structures. Energies, gaps and charges are taken on four k-points that include Γ, after a search for lower electronic states, which also tries spin in the main method, and in the others if the gap is narrow. A gap is between the last filled and the first empty level there, a defect's included. The smooth cutoff is centred at 570 eV, or 510 eV in HSE06. The cell's size and c/a are free, and it keeps its hexagonal shape. The cations are in one fixed quasi-random arrangement. Coordinations are Hoppe's effective ones, with their weighted bond lengths. The dopants' and vacancies' sites aren't searched again in the reversed state, so it can differ in energy.", "known_errors": ["The checks against measurements give mean differences, for r²SCAN+rVV10 unless another method is named. Our marks were set beforehand. A value's is in brackets, and changes between compositions or stresses have to be within 50% of their size, with 80% going the right way.", "The polarisation, against the remanent one of AlScN, AlBN, AlYN, AlGdN, GaScN and ZnMgO films: 7% off on 15 values (mark 10%); the changes are 37% off; 6 of 6 go the right way. This met our marks.", "The steepest slope of a uniform reversal's energy against its polarisation, in stress-free cells, against alloy films' coercive fields: 4.0 times as large on 9 values (mark 50%). This missed our marks. In clamped AlScN it's 6 times. Films switch by nuclei and moving walls.", "That slope's relative changes, against those of coercive fields: the changes are 39% off; 12 of 14 go the right way. This met our marks.", "Barriers have no measured values. Other dopants weren't checked, nor the effects of vacancies.", "VASP's r²SCAN+rVV10 differs by 1% on 6 barriers (of 228 meV per formula unit on average).", "In undoped crystals, on 24 barriers (of 409 meV per formula unit on average), the differences from the RPA are 3% for r²SCAN+rVV10, 4% for r²SCAN, 8% for PBEsol, 4% for LDA and 2% for HSE06.", "The free path is searched twice, the second time harder, and the lower sound one is kept. ", "Our DFT code warns that the Berry phases' mesh is coarse, but 2×2×4 k-points changed 7 polarisations by 0.2% at most.", "Another quasi-random arrangement of the dopants changed 12 uniform barriers by 4% on average, and 19 meV per formula unit at most."], "doubts": ["Some of these results are doubtful; see the notes after them."], "starting_state": {"r²SCAN+rVV10": {"a_A": 3.482, "c_A": 4.572, "c_over_a": 1.313, "mean_u": 0.4589, "least_and_most_buckling_of_a_column_A": [-0.02, 0.39], "volume_per_cation_site_A3": 23.99, "by_element": {"Al": {"coordination": 3.9, "bond_A": 1.931, "bader_charge_e": 2.5}, "Sc": {"coordination": 4.5, "bond_A": 2.124, "bader_charge_e": 1.9}, "Hf": {"coordination": 4.6, "bond_A": 2.089, "bader_charge_e": 2.34}, "N": {"coordination": 3.8, "bond_A": 2.017, "bader_charge_e": -2.11}}}, "gap_eV": {"r²SCAN+rVV10": 2.05, "HSE06": 2.8}}, "uniform_reversal": {"by the layered hexagonal structure": {"motion": "Each buckled layer flattens, and buckles the other way.", "no_band_to_a_reversed_state": "In r²SCAN+rVV10 the reversed state had 4 of its 24 columns turn back. It ended with a mean buckling of 0.05 Å the reversed way, 14 columns flat, and its atoms 0.15 Å rms sideways from their sites."}}, "notes_on_the_results": {"doubts": ["In PBEsol, the wurtzite phase flattened into the non-polar layered structure. It ended with a mean buckling of 0.1 Å, 17 columns flat, and its atoms 0.14 Å rms sideways from their sites.", "In LDA, the wurtzite phase flattened into the non-polar layered structure. It ended with a mean buckling of 0.1 Å, 18 columns flat, and its atoms 0.14 Å rms sideways from their sites."]}, "run_times": ["one route's r²SCAN+rVV10 relaxations and elastic bands in our DFT code, with starts and steps from PET-MAD (93 atoms): 567 s on 8 vCPUs (Intel Xeon).", "r²SCAN+rVV10 single points in our DFT code, with a search for lower electronic states and Bader charges (93 atoms): 760 s on 8 vCPUs (AMD EPYC).", "the phases, bands and saddle relaxed again in r²SCAN, in our DFT code, with steps from PET-MAD (93 atoms): 383 s on 8 vCPUs (Intel Xeon).", "r²SCAN single points in our DFT code, with a search for lower electronic states (93 atoms): 349 s on 8 vCPUs (AMD EPYC).", "the phases, bands and saddle relaxed again in PBEsol, in our DFT code, with steps from PET-MAD (93 atoms): 626 s on 8 vCPUs (Intel Xeon).", "PBEsol single points in our DFT code, with a search for lower electronic states (93 atoms): 262 s on 8 vCPUs (Intel Xeon).", "the phases, bands and saddle relaxed again in LDA, in our DFT code, with steps from PET-MAD (93 atoms): 189 s on 8 vCPUs (Intel Xeon).", "LDA single points in our DFT code, with a search for lower electronic states (93 atoms): 213 s on 8 vCPUs (Intel Xeon).", "HSE06 single points in our DFT code, with a search for lower electronic states (93 atoms): 1,919 s on 16 vCPUs (Intel Xeon)."]}